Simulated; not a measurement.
{"formula": "NaAg2AcCl6", "space_group": "R3", "property": "electric field gradients and quadrupole couplings", "method": {"name": "r²SCAN+rVV10", "program": "dft", "known_error": "In our tests on 74 crystals, 83 quadrupole couplings of various elements lay typically 10% from the measured ones, and within 25% four times in five, though small ones can be far off."}, "notes": ["The gradients are for atoms at rest. Vzz is the tensor's principal value of largest size. A coupling is the size of eQVzz/h, for the isotope's tabulated quadrupole moment Q (Stone, IAEA, INDC(NDS)-0833, 2021). A site's number counts its element's sites in the structure's order.", "We haven't compared a gradient at Ac with measurement, so the known error doesn't cover it.", "The values leave out spin–orbit coupling.", "The remaining notes are on the crystal's structure and ground state.", "r²SCAN+rVV10 puts Cu's and Ag's filled d levels too high, so such a compound's gap is typically 1 to 2 eV too narrow, and can close."], "caution": "Some of these results are doubtful; see the notes after them.", "values": {"sites": {"Na": {"Vzz_1e21_V_per_m2": 0.078, "asymmetry": 0.0, "isotope": "23Na", "quadrupole_coupling_size_MHz": 0.196, "highest_NQR_line_MHz": 0.098}, "Ag1": {"Vzz_1e21_V_per_m2": 0.56, "asymmetry": 0.0}, "Ag2": {"Vzz_1e21_V_per_m2": 1.41, "asymmetry": 0.0}, "Ac": {"Vzz_1e21_V_per_m2": 6.8, "asymmetry": 0.0}, "Cl1": {"Vzz_1e21_V_per_m2": 4.22, "asymmetry": 0.87, "Vzz_axis": "at 16° to its shortest bond (to Ag)", "isotope": "35Cl", "quadrupole_coupling_size_MHz": 8.33, "highest_NQR_line_MHz": 4.66}, "Cl2": {"Vzz_1e21_V_per_m2": 4.62, "asymmetry": 0.68, "Vzz_axis": "towards a neighbouring Ag", "isotope": "35Cl", "quadrupole_coupling_size_MHz": 9.12, "highest_NQR_line_MHz": 4.9}}}, "structure": {"cell": {"a": 6.957, "c": 19.047}, "sites": [["Na", "3a", 0, 0, 0], ["Ag", "3a", 0, 0, 0.1981], ["Ag", "3a", 0, 0, 0.6932], ["Ac", "3a", 0, 0, 0.499], ["Cl", "9b", 0.0238, 0.6765, 0.2665], ["Cl", "9b", 0.0438, 0.3511, 0.7643]], "relaxed_in": "r²SCAN+rVV10", "starting_structure": "a calculated one from the Alexandria database"}, "ground_state": {"method": "r²SCAN+rVV10", "program": "dft", "energy_above_hull_meV_per_atom": 87, "magnetic_order": "none"}, "notes_on_the_results": {"notes": ["By Löwdin's projections, Cl1's p orbital along the axis of Vzz holds 1.82 electrons, and the two across it 1.86 each on average; Cl2's p orbital along the axis of Vzz holds 1.81 electrons, and the two across it 1.86 each on average. These counts move charge from anions to cations, so they compare only between sites with like neighbours, and to about 0.03 electron. In our tests an imbalance of under 0.2 electron followed the gradient poorly.", "Where the asymmetry is near 1, Vzz's sign and axis say little.", "The remaining notes are on the crystal's structure and ground state.", "The crystal's relaxation began in space group P1 with 10 atoms in the primitive cell, and ended within 0.03 Å of the higher symmetry of space group R3."]}, "run_times": {"this_property": ["r²SCAN+rVV10 single point with electric field gradients (10 atoms, 168 k-points): 34 s on 16 vCPUs (Intel Xeon).", "r²SCAN+rVV10 single point (10 atoms, 168 k-points): 59 s on 16 vCPUs (Intel Xeon).", "Together these used 25 vCPU-minutes."]}}